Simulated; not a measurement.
{"material": "amorphous Al₅₀Mg₂₉Si₂₁ oxide", "family": "silicate glasses and oxynitrides", "design": {"base": "Al", "second": "Si", "second_percent": 21, "third": "Mg", "third_percent": 29, "fourth": null, "fourth_percent": 0, "nitrogen": 0}, "nominal_atomic_percent": {"Al": 20.33, "Mg": 11.79, "O": 59.35, "Si": 8.54}, "method": "One cell of this glass, which learned potentials quenched from the melt and DFT then relaxed. One cell's values scatter about the glass's. Springs kept the hot anions from pairing. So fast a quench leaves more disorder than a real glass has, and the composition may really crystallise or unmix. VASP then calculated the cells in r²SCAN+rVV10 at one k-point, without spin. A cell counts as relaxed if no force is over 0.15 eV/Å. A learned potential proposes how the ions follow a strain or a field, and directions in which it slides are pinned. That can leave one cell's modulus a fifth too high. The moduli are Voigt's averages, an upper bound. Neighbours are counted within 1.32 times the cation's usual distance to its three nearest anions, and their means are over the cations. The mean bond length averages each kind of bond's median. The formation energy is from the elements' crystals and molecules, whose runs had their own cutoff and k-meshes, with no correction. The electrons' responses are plain r²SCAN's. The spectrum is of independent electrons on a finer mesh, with the empty bands raised by HSE06's shift. Tauc's line is fitted where α is 30,000 to 200,000 per cm, and no gap is given where it ends well below the cells' lowest transitions. The index is at 633 nm, from ε∞ in a finite field, with that spectrum's dispersion.", "check_against_measurements": {"summary": "Against measurements on dense films and bulk glasses of oxides and oxynitrides, this method's mean error, and its root-mean-square error in a change, were: density 1% low and 5% (45 cases); Young's modulus 18% low and 21% (29 cases); index 1% high and 3% (34 cases); dielectric constant κ 3% low and 37% (76 cases); Tauc gap 13% low and 23% (31 cases, and 1 with no value). Over amorphous materials of all sorts, they were 1% high and 2% for 50 bond lengths, and 1% high and 13% for 53 coordination numbers. No formation energy or thermal conductivity was compared.", "properties": {"density": {"bar": "met", "least_change_taken_as_resolved": "12%"}, "Young's modulus": {"bar": "missed, with an error in a change of 21% (23% among films), against a bar of 11% and 64% for predicting no change", "least_change_taken_as_resolved": "26%"}, "refractive index": {"bar": "missed, with an error in a change of 4.1% among films, against a bar of 3.5% and 19% for predicting no change", "least_change_taken_as_resolved": "7%"}, "dielectric constant κ": {"bar": "missed, with an error in a change of 37% (45% among films), against a bar of 15% and 90% for predicting no change", "least_change_taken_as_resolved": "57%"}, "Tauc gap": {"bar": "missed, with an error in a change of 23%, against a bar of 9% and 39% for predicting no change", "least_change_taken_as_resolved": "26%"}, "mean bond length": {"bar": "missed, with an error in a change of 2.7% among films, against a bar of 2% and 22% for predicting no change", "least_change_taken_as_resolved": "4%"}, "mean coordination number": {"bar": "missed, with an error in a change of 13% (15% among films), against a bar of 10% and 69% for predicting no change", "least_change_taken_as_resolved": "17%"}}}, "atoms_in_the_cell": {"Al": 20, "Mg": 12, "O": 60, "Si": 9}, "density_g_per_cm3": 2.992, "youngs_modulus_gpa": 122.85, "mean_coordination": 4.439, "mean_bond_length_angstrom": 1.839, "formation_energy_ev_per_atom": -3.106, "static_dielectric_constant": 8.991, "refractive_index": 1.643, "tauc_gap_ev": 5.339, "bulk_modulus_gpa": 102.676, "shear_modulus_gpa": 47.229, "electronic_dielectric_constant": 2.659, "hse06_gap_between_levels_at_gamma_ev": 5.374, "failures": [], "structure_from_the_learned_potential": {"cubic_cell_side_angstrom": 10.444, "positions_angstrom": {"Al": [[3.519, 0.213, 2.912], [0.062, 3.463, 3.111], [1.77, 9.716, 9.387], [6.102, 0.262, 8.318], [7.025, 7.807, 9.331], [1.785, 5.94, 5.704], [5.479, 5.064, 8.245], [9.753, 7.172, 9.479], [9.556, 6.942, 6.452], [1.45, 8.783, 2.047], [5.983, 2.747, 10.063], [10.237, 6.67, 3.413], [3.185, 6.079, 2.749], [8.256, 4.813, 8.436], [3.255, 4.21, 9.849], [8.648, 5.238, 1.608], [9.074, 0.019, 9.368], [3.585, 10.279, 6.031], [4.482, 8.161, 7.763], [3.445, 1.785, 8.058]], "Mg": [[8.4, 1.107, 6.355], [6.857, 3.316, 2.611], [6.279, 0.51, 1.154], [5.607, 8.226, 2.371], [6.496, 8.538, 5.534], [8.902, 9.242, 1.894], [1.154, 5.637, 0.881], [0.456, 0.8, 3.912], [8.986, 1.834, 1.262], [5.411, 1.888, 4.608], [4.659, 6.148, 5.603], [1.594, 1.459, 0.668]], "O": [[1.339, 9.845, 0.653], [4.578, 8.723, 6.108], [8.457, 6.4, 3.083], [6.902, 5.098, 1.286], [6.944, 2.368, 5.726], [0.152, 6.343, 5.105], [2.572, 0.861, 9.276], [0.416, 2.041, 2.176], [4.828, 5.455, 9.977], [9.091, 0.377, 3.24], [4.752, 6.421, 2.036], [7.854, 0.513, 8.129], [8.381, 4.31, 6.744], [6.638, 1.253, 3.196], [0.374, 5.173, 2.685], [2.128, 7.16, 1.888], [2.517, 1.84, 6.502], [0.236, 10.095, 8.411], [7.236, 9.114, 2.946], [4.089, 0.541, 4.531], [0.365, 2.839, 7.593], [7.031, 6.199, 8.634], [9.395, 4.008, 9.526], [7.204, 4.634, 4.403], [5.58, 1.058, 9.743], [10.33, 8.217, 2.649], [10.269, 0.619, 5.89], [1.827, 6.855, 7.17], [0.54, 2.814, 4.734], [8.292, 0.027, 0.552], [4.933, 3.326, 3.247], [7.366, 10.214, 5.31], [9.628, 6.224, 0.519], [2.823, 4.482, 2.028], [10.076, 1.586, 9.925], [2.018, 9.658, 6.528], [9.95, 8.588, 6.477], [7.96, 6.998, 5.642], [2.008, 4.34, 6.195], [8.63, 8.506, 9.427], [4.419, 3.248, 0.544], [5.956, 7.028, 4.255], [4.499, 6.451, 7.57], [4.004, 3.44, 8.46], [1.95, 9.937, 3.272], [2.316, 5.741, 9.644], [6.679, 3.784, 8.828], [6.33, 7.544, 0.491], [5.979, 8.89, 8.405], [5.704, 4.648, 6.434], [9.539, 6.204, 8.041], [0.914, 7.819, 9.48], [3.05, 6.224, 4.491], [7.052, 2.392, 0.921], [4.693, 9.847, 1.934], [8.84, 3.653, 2.412], [3.086, 1.754, 2.119], [3.121, 8.415, 8.875], [1.546, 3.365, 10.068], [4.671, 0.67, 7.284]], "Si": [[5.69, 6.047, 0.76], [7.071, 3.943, 5.933], [3.833, 3.182, 2.084], [1.309, 2.911, 6.226], [7.384, 6.256, 4.315], [0.147, 2.979, 9.208], [2.134, 7.049, 8.711], [0.431, 9.85, 6.766], [7.587, 0.059, 3.735]]}}, "structure_relaxed_by_dft": {"cubic_cell_side_angstrom": 10.43, "positions_angstrom": {"Al": [[3.506, 0.217, 2.907], [0.062, 3.458, 3.108], [1.769, 9.699, 9.37], [6.098, 0.264, 8.301], [7.017, 7.798, 9.312], [1.777, 5.933, 5.694], [5.459, 5.045, 8.235], [9.743, 7.166, 9.466], [9.544, 6.93, 6.443], [1.441, 8.774, 2.042], [5.989, 2.741, 10.059], [10.223, 6.661, 3.404], [3.172, 6.071, 2.74], [8.246, 4.808, 8.43], [3.255, 4.207, 9.841], [8.63, 5.225, 1.598], [9.064, 0.014, 9.355], [3.581, 10.276, 6.022], [4.477, 8.155, 7.746], [3.449, 1.793, 8.048]], "Mg": [[8.395, 1.113, 6.347], [6.851, 3.309, 2.62], [6.263, 0.504, 1.152], [5.588, 8.212, 2.366], [6.494, 8.523, 5.528], [8.873, 9.211, 1.891], [1.151, 5.625, 0.875], [0.448, 0.8, 3.896], [8.975, 1.822, 1.271], [5.386, 1.899, 4.617], [4.646, 6.129, 5.596], [1.592, 1.451, 0.663]], "O": [[1.326, 9.834, 0.651], [4.579, 8.722, 6.094], [8.446, 6.387, 3.074], [6.885, 5.086, 1.291], [6.933, 2.358, 5.723], [0.146, 6.329, 5.095], [2.57, 0.859, 9.255], [0.42, 2.038, 2.171], [4.812, 5.447, 9.966], [9.072, 0.381, 3.224], [4.738, 6.415, 2.036], [7.848, 0.521, 8.12], [8.383, 4.299, 6.741], [6.613, 1.254, 3.203], [0.376, 5.167, 2.676], [2.117, 7.154, 1.881], [2.523, 1.835, 6.492], [0.234, 10.081, 8.4], [7.21, 9.096, 2.946], [4.075, 0.547, 4.52], [0.367, 2.834, 7.586], [7.02, 6.187, 8.623], [9.386, 4.007, 9.527], [7.2, 4.616, 4.394], [5.576, 1.057, 9.728], [10.312, 8.213, 2.653], [10.261, 0.625, 5.876], [1.818, 6.846, 7.156], [0.54, 2.816, 4.726], [8.279, 0.02, 0.552], [4.922, 3.334, 3.246], [7.366, 10.198, 5.313], [9.608, 6.226, 0.521], [2.817, 4.483, 1.993], [10.067, 1.578, 9.915], [2.025, 9.644, 6.53], [9.936, 8.576, 6.461], [7.947, 6.978, 5.639], [2.017, 4.335, 6.185], [8.621, 8.498, 9.405], [4.427, 3.237, 0.539], [5.938, 7.008, 4.252], [4.488, 6.443, 7.562], [4.001, 3.453, 8.437], [1.941, 9.925, 3.267], [2.307, 5.729, 9.634], [6.675, 3.776, 8.82], [6.325, 7.534, 0.487], [5.971, 8.883, 8.395], [5.704, 4.645, 6.428], [9.53, 6.195, 8.033], [0.917, 7.815, 9.465], [3.04, 6.214, 4.48], [7.048, 2.379, 0.936], [4.679, 9.835, 1.929], [8.831, 3.646, 2.408], [3.079, 1.754, 2.115], [3.123, 8.405, 8.866], [1.553, 3.355, 10.058], [4.674, 0.682, 7.267]], "Si": [[5.678, 6.039, 0.761], [7.071, 3.934, 5.928], [3.829, 3.182, 2.074], [1.312, 2.905, 6.217], [7.371, 6.242, 4.305], [0.152, 2.973, 9.201], [2.137, 7.037, 8.697], [0.434, 9.836, 6.756], [7.57, 0.061, 3.734]]}}, "run_times": ["melt and quench on the learned potential PET-MAD-S 1.6 (with VASP's single points, to correct its pressure), 6 runs (96 to 101 atoms): 6,703 to 12,867 s each on 4 vCPUs (AMD EPYC).", "r²SCAN+rVV10 relaxation in VASP, 6 runs (96 to 101 atoms): 179 to 670 s each on 16 vCPUs (AMD EPYC, Intel Xeon).", "r²SCAN response to a field in VASP, 4 runs (96 to 101 atoms): 696 to 1,174 s each on 16 vCPUs (AMD EPYC).", "r²SCAN+rVV10 force constants in VASP, 4 runs (96 to 101 atoms): 369 to 669 s each on 16 vCPUs (AMD EPYC, Intel Xeon).", "r²SCAN+rVV10 elastic constants in VASP, 6 runs (96 to 101 atoms): 582 to 1,274 s each on 16 vCPUs (AMD EPYC).", "HSE06 levels in VASP, 4 runs (96 to 101 atoms): 92 to 293 s each on 16 vCPUs (AMD EPYC).", "r²SCAN optical spectrum in VASP, 4 runs (96 to 101 atoms): 457 to 692 s each on 16 vCPUs (AMD EPYC, Intel Xeon)."]}